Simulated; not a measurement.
{"formula": "SiP", "space_group": "C2/m", "property": "refractive index and optical absorption", "method": {"name": "r²SCAN+rVV10 by independent particles, moved to HSE06's gap, without excitons, local fields, phonons or spin–orbit coupling", "program": "dft", "known_error": "In our tests on 54 crystals with direct gaps over 1.2 eV, it missed the refractive index measured below the gap by 3% on average, while Abbe numbers were about a quarter too high, and absorption near the edge was often only half the measured."}, "notes": ["Local fields would lower the index and the absorption most for light polarised perpendicular to its layers. In our tests on four layered semiconductors, that index less the one within the layers was 0.2 to 0.6 too high, so a large birefringence may be half the real one, and a small one many times too small or of the wrong sign.", "The onsets share the error of HSE06's gap. In our tests on 150 semiconductors to which it gave 1 to 4 eV, HSE06 missed the measured gap by 0.3 eV on average, and was up to about 1 eV too narrow in ionic ones.", "Coordinates of k are in the reciprocal axes of the conventional cell.", "The remaining notes are on the crystal's structure and ground state.", "The gap in r²SCAN+rVV10 is typically 20 to 30% too narrow, by our tests."], "caution": "Some of these results are doubtful; see the notes after them.", "values": {"refractive_index_at_long_wavelengths": 3.0, "electronic_permittivity": 9.01, "refractive_index_at_589_nm": 3.31, "refractive_index_at_589_nm_by_polarisation": {"at 26° from a": 3.17, "at 43° from c": 3.33, "along b": 3.42}, "birefringence_at_long_wavelengths": 0.214, "birefringence_at_589_nm": 0.242, "abbe_number": null, "onset_of_direct_absorption_at_1_per_μm_eV": 2.31, "onset_above_band_gap_eV": 0.69, "onset_of_direct_absorption_at_10_per_μm_eV": 3.22, "direct_absorption_at_589_nm_per_μm": 0.45, "efficiency_of_an_ideal_solar_cell_0.5_μm_thick_by_direct_absorption_percent": 14.6}, "structure": {"cell": {"a": 15.849, "b": 3.522, "c": 9.349, "beta": 107.69}, "sites": [["Si", "4i", 0.0686, 0, 0.0941], ["Si", "4i", 0.2597, 0, 0.7058], ["Si", "4i", 0.3676, 0, 0.5818], ["P", "4i", 0.0426, 0, 0.3226], ["P", "4i", 0.3501, 0, 0.9457], ["P", "4i", 0.3342, 0, 0.329]], "relaxed_in": "r²SCAN+rVV10", "starting_structure": "a guess, made by putting other elements into a known structure and scaling its cell"}, "ground_state": {"method": "r²SCAN+rVV10", "program": "dft", "energy_above_hull_meV_per_atom": 0, "magnetic_order": "none"}, "notes_on_the_results": {"notes": ["Every transition is moved up by 0.39 eV, which makes the least direct gap 1.70 eV, as in HSE06. The band gap in HSE06 is 1.63 eV, and without phonons nothing is absorbed between the two.", "The transition across r²SCAN+rVV10's least direct gap, at the zone-boundary point k = (1, 0, 0), is weak: its Kane energy 2|p|²/m is 0.09 eV, as a mean over polarisations. The first transition at that point whose mean Kane energy is 1 eV or more lies 1.54 eV higher.", "Direct absorption that is under 1 per μm, but can still matter in a thick piece, begins at the least direct gap of 1.70 eV.", "Some polarisation reaches 1 per μm at 2.26 eV, and at 2.43 eV all of them do, a spread of 0.17 eV. The first polarisation lies along b and the last at 50° from c, 90° apart.", "Up to 9 eV, the mean ε₂, smoothed by 0.1 eV, has a peak of 27 at 5.1 eV.", "Light of 589 nm lies above the direct gap, so the index there is the real part of a complex one, which we haven't tested and which can change fast with the wavelength. The mean index rises by 0.2736 from 656 to 486 nm, for an Abbe number of 8.4, which doesn't count, since the crystal absorbs at or near those wavelengths.", "Sunlight (AM1.5G) offers 24.7 mA/cm² above the band gap of 1.63 eV, of which a film 500 nm thick on a mirror, with no reflection at its front, absorbs 12.2 by direct transitions. With only the radiative loss of a perfect absorber with that gap, a film's efficiency would be 14.6%."]}, "run_times": {"this_property": ["HSE06 single point with band energies (12 atoms, 60 k-points, bands at 6 k-points): 13 s on 16 vCPUs (AMD EPYC).", "r²SCAN+rVV10 single point with independent-particle optics (12 atoms, 60 k-points, 75 bands, k·p interpolation between the k-points): 29 s on 4 vCPUs (AMD EPYC).", "r²SCAN+rVV10 single point with independent-particle optics (12 atoms, 60 k-points, 1 k-point for the optics, 18 empty bands): 19 s on 4 vCPUs (AMD EPYC).", "Together these used 6.7 vCPU-minutes."]}}